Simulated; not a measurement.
{"formula": "Tl3CuNb2Se12", "space_group": "P2_1/c", "property": "an insulator's quasiparticle gap, with spin–orbit coupling", "method": {"name": "G₀W₀ with spin–orbit coupling, starting from the crystal as relaxed in r²SCAN+rVV10", "program": "dft", "run_in": "G₀W₀ with spin–orbit coupling", "as_run": ["G₀W₀ from r²SCAN, by the DFT code, on the structure that r²SCAN+rVV10 relaxed in the DFT code, with the screening's full dependence on frequency and without phonons. Each band edge is then moved as spin–orbit coupling moves it in r²SCAN."], "by_quantity": ["band gap, least direct gap: G₀W₀ from r²SCAN, plus r²SCAN's shift by spin–orbit coupling"], "in_general": "One step of many-body perturbation theory corrects the band edges, usually r²SCAN's. With elements beyond Ni, each then moves as spin–orbit coupling moves it in r²SCAN. Excitons and phonons are left out. On 23 heavy-atom crystals it missed measured gaps by 0.2 eV on average and 0.9 at worst, mostly too wide. Beyond those, CsF's was 0.8 too narrow. Those tests extrapolated the basis, where this calculation takes the DFT code's correction for it, and their errors needn't hold where compact d or f levels form a band edge. The DFT code calculates the quasiparticle levels, and r²SCAN's with and without the coupling. Our own scripts extrapolate the first in k-points, apply the DFT code's correction for the incomplete basis, interpolate them onto the crystal's denser bands, and add the coupling's effect.", "caveats": ["No parameter was fitted to measurement, but r²SCAN is G₀W₀'s usual start here because it came nearest to measured gaps in tests, which may have included this crystal."]}, "notes": ["G₀W₀ from r²SCAN, by the DFT code, on the structure that r²SCAN+rVV10 relaxed in the DFT code, with the screening's full dependence on frequency and without phonons. Each band edge is then moved as spin–orbit coupling moves it in r²SCAN."], "caution": "Some of these results are doubtful; see the notes after them.", "values": {"band_gap_by_G₀W₀_plus_r²SCAN's_shift_by_spin–orbit_coupling_in_eV": 1.7, "least_direct_gap_by_G₀W₀_plus_r²SCAN's_shift_by_spin–orbit_coupling_in_eV": 1.7, "excess_of_the_least_direct_gap_over_the_band_gap_by_G₀W₀_plus_r²SCAN's_shift_by_spin–orbit_coupling_in_eV": 0}, "structure": {"cell": {"a": 9.583, "b": 13.257, "c": 16.919, "beta": 117.73}, "sites": [["Tl", "4e", 0.1108, 0.0908, 0.2341], ["Tl", "4e", 0.2436, 0.5778, 0.9962], ["Tl", "4e", 0.3287, 0.1175, 0.8513], ["Cu", "4e", 0.1073, 0.188, 0.4279], ["Nb", "4e", 0.216, 0.7251, 0.2212], ["Nb", "4e", 0.4083, 0.2235, 0.5839], ["Se", "4e", 0.0032, 0.6407, 0.6309], ["Se", "4e", 0.0007, 0.1116, 0.0167], ["Se", "4e", 0.0615, 0.7059, 0.7992], ["Se", "4e", 0.0824, 0.564, 0.1585], ["Se", "4e", 0.1276, 0.2285, 0.573], ["Se", "4e", 0.3325, 0.7209, 0.6189], ["Se", "4e", 0.3512, 0.6587, 0.3947], ["Se", "4e", 0.3626, 0.6019, 0.8239], ["Se", "4e", 0.3606, 0.158, 0.4379], ["Se", "4e", 0.394, 0.0834, 0.0632], ["Se", "4e", 0.3895, 0.0662, 0.6698], ["Se", "4e", 0.4964, 0.6784, 0.2456]], "relaxed_in": "r²SCAN+rVV10", "starting_structure": "a measured one from the Crystallography Open Database"}, "notes_on_the_results": {"notes": ["Band gap in G₀W₀, with spin–orbit coupling: 1.70 eV, direct, at Γ. Other k-points, in another valley or along a flat band, lie so near an edge in energy that whether the gap is direct is too close to tell. Taken at face value, the conduction band is 0.02 eV higher at the zone-boundary point k = (0.5, 0.5, 0) than at Γ. Here k is in the reciprocal axes of the conventional cell. Without the coupling the band gap is 1.73 eV. The steps and the error that follow are of that gap.", "In r²SCAN without rVV10, G₀W₀'s two edge states lie 1.19 eV apart. With bare exact exchange in place of r²SCAN's exchange and correlation they would lie 7.4 eV apart, so screening takes back 5.7 eV. The quasiparticles' weights Z are 0.74 at the top and 0.75 at the bottom.", "Convergence: 4 k-points, with the screening and the empty bands cut off at 100 eV, give an unconverged 1.69 eV between the final edge states. Extrapolating the mesh, from 2 and 4 points, changes that by +0.01 eV. The DFT code's own correction for the incomplete basis, taken from two further runs on that finer mesh, one without it and one with it and with the program's own choice of bands and screening cutoff, changes those states' separation by +0.02 eV. The numerical error is about ±0.25 eV, mostly from the basis. That error's share from the basis isn't measured for this crystal, but is taken as 40% of the correction, and at least 0.25 eV.", "The compact d levels of Cu converge very slowly with the basis in GW, so where they form a band edge, the gap rests on the DFT code's correction for that basis, and may be off by a few tenths of an eV."], "on_the_method": {"caveats": ["The compact d levels of Cu converge very slowly with the basis in GW, so where they form a band edge, the gap rests on the DFT code's correction for that basis, and may be off by a few tenths of an eV.", "The numerical error is about ±0.25 eV, mostly from the basis. That error's share from the basis isn't measured for this crystal, but is taken as 40% of the correction, and at least 0.25 eV."], "uncertainty_of_the_calculation": {"band gap": "0.25 eV"}}}, "run_times": {"this_calculation": ["G₀W₀@r²SCAN quasiparticle energies with their ground state, 2 runs (72 atoms, 4,872 bands, 100 eV screening cutoff): 2.0 min (2 k-points) and 5.3 min (4 k-points) on 60 vCPUs (AMD EPYC).", "G₀W₀@r²SCAN quasiparticle energies without the basis correction, with their ground state (72 atoms, 4 k-points, 4,872 bands, 100 eV screening cutoff): 3.2 min on 60 vCPUs (Intel Xeon).", "G₀W₀@r²SCAN quasiparticle energies with the basis correction, with their ground state (72 atoms, 4 k-points, 2,946 bands, 100 eV screening cutoff): 11 min on 60 vCPUs (Intel Xeon).", "r²SCAN+rVV10 single point with band energies, 2 runs (72 atoms, 6 k-points): 76 s (bands at 3 k-points) and 1.9 min (bands at 1 k-point) on 16 vCPUs (Intel Xeon).", "r²SCAN single point, 2 runs (72 atoms): 28 s (6 k-points) and 67 s (24 k-points) on 16 vCPUs (AMD EPYC).", "r²SCAN single point with band energies, 4 runs (72 atoms, 6 k-points): from 42 s (bands at 3 k-points) to 8.5 min (bands at 47 k-points) on 16 vCPUs, summing to 14 min.", "r²SCAN+SOC single point with band energies (72 atoms, 6 k-points, with a search for the band edges over many further k-points): 6.2 min on 16 vCPUs (AMD EPYC).", "Together these used 28 vCPU-hours."]}}